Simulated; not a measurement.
{"formula": "Ag4Sn2Te5", "space_group": "R-3m", "property": "Bader charges", "method": {"name": "r²SCAN+rVV10, with Bader's analysis of the density", "program": "our DFT code", "known_error": "In our tests on over 100 crystals, our DFT code's and VASP's mean charges of an element differed by 0.01 e in the median, and by about 0.3 e at most, in perchlorates, where our DFT code's match a calculation with all the electrons."}, "notes": ["Sites are numbered by element in the order of the structure's list, and are given only where an element's atoms differ by 0.05 e or more.", "A Bader charge is not an oxidation state: in a salt it's usually smaller, and in an alloy it also counts how the atoms share the space.", "Our own script averages the atoms' charges, and gives any maximum of the density on a bond between two like atoms of a non-metal or metalloid to those atoms.", "Electrons between the atoms, as in an electride, count as an atom's unless the density has a maximum there.", "The values leave out spin–orbit coupling."], "values": {"mean_charges_e": {"Ag": 0.15, "Sn": 0.72, "Te": -0.41}, "charges_of_unlike_sites_e": {"Te1": -0.66, "Te2": -0.2, "Te3": -0.48}, "mean_basin_volumes_Å3": {"Ag": 23.4, "Sn": 24.6, "Te": 35.5}}, "structure": {"cell": {"a": 4.379, "c": 57.827}, "sites": [["Ag", "6c", 0, 0, 0.0856], ["Ag", "6c", 0, 0, 0.1815], ["Sn", "6c", 0, 0, 0.3656], ["Te", "3a", 0, 0, 0], ["Te", "6c", 0, 0, 0.1322], ["Te", "6c", 0, 0, 0.2695]], "relaxed_in": "r²SCAN+rVV10", "starting_structure": "a calculated one from the Alexandria database"}, "ground_state": {"method": "r²SCAN+rVV10", "program": "our DFT code", "energy_above_hull_meV_per_atom": 87, "magnetic_order": "none"}, "run_times": {"this_property": ["Our DFT code, r²SCAN+rVV10 single point with Bader charges (11 atoms, 361 k-points): 15 s on 16 vCPUs (AMD EPYC)."]}}